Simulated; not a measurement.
{"formula": "In8SbAs7", "space_group": "F-43m", "property": "dilute substitutional solute", "of": {"solute": "Mn"}, "method": {"name": "r²SCAN+rVV10 supercell, relaxed in a fixed cell and corrected for its strain", "program": "dft", "known_error": "In pure non-magnetic metals, plain r²SCAN missed 22 measured heats of solution by 0.13 eV on average and up to 0.5, 32 changes of volume by 0.6 Å³ and up to 3.8, with transition metals' the worst, and 18 bindings with a vacancy by 0.07 eV and up to 0.2, and all three heats at saturation were 0.3 to 0.7 eV too high; no compound was checked."}, "notes": ["One atom of Mn took the place of one of In or Sb or As in a supercell of 64 atoms that repeats every 12.3 Å, and the atoms were relaxed in the fixed cell. Each of five unlike sites was calculated.", "No site between the atoms was calculated. Each relaxation kept its starting symmetry, so a lower form with less would have been missed. Zero-point motion and the entropy of vibrations are left out.", "An element's sites are numbered in the order in which the structure lists them.", "The values leave out spin–orbit coupling."], "caution": "Some of these results are doubtful; see the notes after them.", "values": {"replaces": "In", "site": ["In", "16e", 0.1295, 0.1295, 0.1295], "heat_of_solution_from_its_element_eV": 0.23, "chemical_potential_of_the_replaced_atom_for_that_heat_from_its_element_eV": -0.4, "heat_of_solution_at_saturation_eV": 0.83, "change_of_volume_Å3_per_solute_atom": -11.5, "solute_moment_μB": 4.0}, "structure": {"cell": {"a": 12.278}, "sites": [["In", "16e", 0.1295, 0.1295, 0.1295], ["In", "16e", 0.6247, 0.6247, 0.6247], ["Sb", "4a", 0, 0, 0], ["As", "4b", 0.5, 0.5, 0.5], ["As", "24g", 0.5005, 0.25, 0.25]], "relaxed_in": "r²SCAN+rVV10", "starting_structure": "an ordered model of a disordered alloy, made by putting other elements into a structure from the Materials Project or the Crystallography Open Database and relaxing it with the learned potential PET-OMat"}, "ground_state": {"method": "r²SCAN+rVV10", "program": "dft", "energy_above_hull_meV_per_atom": 12, "magnetic_order": "none"}, "notes_on_the_results": {"notes": ["Its heat of solution on In1 is 0.23 eV, counted from antiferromagnetic δ-Mn (space group Im-3m, lower in r²SCAN+rVV10 than its usual form). That is for the growth of the host that favours the solute most, with a chemical potential, counted from the element at 0 K, of −0.40 eV for In, in equilibrium with elemental Sb and solid InAs from the Materials Project. It would be 0.32 eV on In2, 2.70 eV on Sb, 2.75 eV on As2 and 2.83 eV on As1, in the growth that favours each. So those differences aren't site preferences. In a growth in which the host is poorest in In, the Mn prefers the site of In1 to that of Sb by 2.87 eV. In a growth in which the host is poorest in Sb, the Mn prefers the site of In1 to that of Sb by 2.07 eV. In a growth in which the host is poorest in As, the Mn prefers the site of In1 to that of Sb by 2.07 eV. At saturation the heat on In1 is 0.83 eV, with chemical potentials, counted from the elements at 0 K, of −0.20 eV for Mn and 0.00 eV for In, in equilibrium with solid InSb from the Materials Project and solid MnAs from the Materials Project. The higher that is, the less dissolves.", "Relaxing moves the nearest atoms: 3 As by 0.10 Å inwards on average; 1 Sb by 0.23 Å inwards. By the cell's stress and the host's bulk modulus, each atom of Mn would shrink the crystal by 11.5 Å³, or 40% of a mean atom's volume. The Mn has a moment of 3.99 μB. A real solute's may fluctuate or be screened, which this calculation can't show, and its size and heat depend on it. The cell has a net moment of 4.06 μB, along the solute's.", "Only the neutral solute was calculated. The host's bands only touch or overlap slightly, so the real crystal may have a gap, and a charged solute may then cost less.", "The remaining notes are on the crystal's structure and ground state.", "The ground state's bands, in r²SCAN+rVV10, touch or overlap only slightly, and that functional can close a real gap."]}, "run_times": {"this_property": ["Choice of a supercell: 2 s on 16 vCPUs (AMD EPYC).", "r²SCAN+rVV10 single point, 13 runs: from 17 s (16 atoms, 500 k-points) to 9.2 min (64 atoms, 5×5×5 k-mesh, spin-polarised) on 16 vCPUs, summing to 44 min.", "r²SCAN+rVV10 relaxation in a fixed cell, 15 runs (64 atoms, 3×3×3 k-mesh): from 77 s (5 steps) to 4.5 min (spin-polarised, 5 steps) on 16 vCPUs (AMD EPYC), summing to 35 min.", "Together these used 21 vCPU-hours.", "Its runs, timed or not, include those on the perfect crystal, but not any shared ones behind its elements' energies and its competing phases."]}}